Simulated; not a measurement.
{"formula": "NiPtZn2", "space_group": "Pmmn", "property": "relaxed structure and formation energy", "method": {"name": "r²SCAN", "program": "our DFT code", "known_error": "On alloys and other crystals with few anions or none in our tests, it missed measured formation enthalpies by 0.05 eV per atom and volumes by 1.5% on average. Its competing phases and elements may have used any of our builds. Put on one zero, their energies agreed within 0.13 meV per atom in nine of ten, but about one magnetic run in fifty ended in another state."}, "notes": ["A learned potential took the relaxation's first steps, and DFT finished it. No distortion of lower symmetry was looked for, except any that an order of spins or orbitals brings, so the crystal may be unstable against one.", "The values with spin–orbit coupling rest on a further run, with no atom moved. All the others leave it out. In our tests on six compounds, our DFT code and VASP differed by 0.01 eV per atom on average in the coupling's effect on the formation energy.", "The hull is built from a list of measured and predicted phases of these elements, in the same method. Most of those were relaxed by a learned potential and then loosely by DFT, which in a few left the potential's cell as it was.", "In our tests the cohesive energies of 22 transition metals missed by 0.4 eV per atom on average, and a compound carries its elements' errors in proportion.", "The states at the Fermi level are averaged over about 0.1 eV.", "The formation energy is relative to ferromagnetic fcc Ni, fcc Pt and hcp Zn."], "structure": {"origin_choice": 2, "cell": {"a": 4.293, "b": 5.58, "c": 4.341}, "sites": [["Ni", "2a", 0.25, 0.25, 0.2159], ["Pt", "2b", 0.25, 0.75, 0.2137], ["Zn", "4e", 0.25, -0.0001, 0.716]], "relaxed_in": "r²SCAN", "before_relaxation": {"source": "a calculated one from the Alexandria database", "space_group": "Pmmn", "origin_choice": 2, "cell": {"a": 4.357, "b": 5.599, "c": 4.432}, "sites": [["Ni", "2a", 0.25, 0.25, 0.2037], ["Pt", "2b", 0.25, 0.75, 0.2024], ["Zn", "4e", 0.25, 0.0003, 0.7051]]}}, "values": {"formation_energy_eV_per_atom": -0.427, "energy_above_hull_meV_per_atom": 27, "cohesive_energy_eV_per_atom": 3.75, "band_gap_eV": 0.0, "states_at_fermi_level_per_eV_per_atom": 0.34, "unenhanced_sommerfeld_coefficient_mJ_per_K2_per_mol_of_atoms": 0.81, "density_g_per_cm3": 12.28, "volume_Å3_per_atom": 13.0, "magnetic_order": "none", "formation_energy_with_spin_orbit_eV_per_atom": -0.412, "band_gap_with_spin_orbit_eV": 0.0, "states_at_fermi_level_with_spin_orbit_per_eV_per_atom": 0.35, "dimensions_of_bonding": 3, "is_polar": false, "nearest_neighbours_Å": {"Pt–Zn": 2.57, "Ni–Zn": 2.58}, "neighbours": {"Ni": "8 Zn at 2.58 Å and 4 Pt (2 at 2.79 and 2 at 2.84 Å) [anticuboctahedron]", "Pt": "8 Zn (2 at 2.57, 4 at 2.58 and 2 at 2.59 Å) and 4 Ni (2 at 2.79 and 2 at 2.84 Å) [anticuboctahedron]", "Zn": "4 Pt (1 at 2.57, 2 at 2.58 and 1 at 2.59 Å), 4 Ni at 2.58 Å and 4 Zn (2 at 2.79 and 2 at 2.85 Å)"}, "shortest_distances_of_other_pairs_Å": {"Pt–Pt": 3.98, "Ni–Ni": 3.99}, "lowest_mixture_of_other_formulas": [{"formula": "NiZn", "space_group": "P4/mmm", "share_of_atoms": 0.5, "formation_energy_eV_per_atom": -0.254, "structure_is_from": "the Materials Project"}, {"formula": "PtZn", "space_group": "P4/mmm", "share_of_atoms": 0.5, "formation_energy_eV_per_atom": -0.632, "structure_is_from": "the Materials Project"}], "energy_above_that_mixture_meV_per_atom": 16}, "notes_on_the_results": {"notes": ["The crystal lies 27 meV per atom above another structure of this formula, one from OQMD in space group I4/mmm. That structure has a formation energy of −0.454 eV per atom and 13.0 Å³ per atom, and is listed with 4 atoms in its primitive cell. On its own mesh of k-points, that structure's gap is zero in r²SCAN.", "No lower state came from starting with parallel or opposed spins."]}, "run_times": {"relaxation_and_ground_state": ["The learned potential PET-OMat, first guess at the structure, which DFT may not use (8 atoms): 7 s on 4 vCPUs (Intel Xeon).", "Our DFT code, r²SCAN single point, 9 runs (8 atoms): from 10 s (336 k-points, light settings) to 27 s (336 k-points, spin-polarised, light settings) on 4 vCPUs (Intel Xeon), summing to 2.8 min.", "Our DFT code, r²SCAN single point, 4 runs (16 atoms, spin-polarised, light settings): from 14 s (192 k-points) to 33 s (168 k-points) on 16 vCPUs, summing to 88 s.", "Our DFT code, r²SCAN relaxation, 2 runs (8 atoms): 11 s (864 k-points, 6 steps) and 13 s (360 k-points, 5 steps) on 16 vCPUs (Intel Xeon).", "Our DFT code, r²SCAN single point with band energies (8 atoms, 420 k-points, bands at 354 k-points): 14 s on 16 vCPUs (Intel Xeon).", "Our DFT code, r²SCAN single point with density of states (8 atoms, 192 k-points, 1,536-point k-mesh for the density of states): 24 s on 4 vCPUs (Intel Xeon).", "Our DFT code, r²SCAN+SOC single point with density of states (8 atoms, 192 k-points, 1,536-point k-mesh for the density of states): 31 s on 16 vCPUs (Intel Xeon).", "Together these used 55 vCPU-minutes."]}}